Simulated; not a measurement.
{"fragment": "CH3CH2CH2CH3", "formula": "C4H10", "face": "Co(0001)", "about": "Part of a network of reactions for the thermal atomic layer deposition of Co on itself. The slab was cut from the crystal at rev-vdW-DF2's lattice (a = 2.478, c = 4.003 Å), and is 6.0 Å thick, with its lowest 50% of atoms held. It's a magnet in rev-vdW-DF2, with up to 1.7 μB on an atom, and the learned potentials that proposed its structures take no spin. In rev-vdW-DF2's tests of this slab with Cl, CO and an adatom, a finer k-mesh than the energies' moved an energy of adsorption by up to 0.02 eV (1.2%), a wider cell (where the site was the same) by 0.01 eV (0.7%), and more held layers by 0.02 eV (0.9%), where the percentages are of those energies' mean size. r²SCAN+rVV10 makes the clean slab a stronger magnet than rev-vdW-DF2 does (1.80 μB an atom against 1.67), and can stand apart on it: counted from CH₄ and H₂, it puts a C atom 0.67 eV higher, against at most 0.13 on the pure metals without spin.", "method": "Plane-wave PAW DFT. rev-vdW-DF2 made the structures and vibrations, from starts that learned potentials proposed, and r²SCAN+rVV10, optB88-vdW and RPBE are single points on those structures. optB88-vdW is close kin to rev-vdW-DF2, so their agreement shows little, and RPBE has no dispersion, so it binds large fragments too weakly. A star marks what is adsorbed. Each fragment is alone in its cell on a clean face, where a film that grows is crowded and rough. Energies are electronic, with no zero-point energy unless they say so. The slab is Co64, with its lowest 32 atoms held, in a cell of 0.85 nm² by 25 Å, with a dipole correction. Its k-mesh is 2×2 shifted for structures and 3×3 shifted for energies, which are extrapolated from a Gaussian smearing of 0.2 eV. Each energy had a search for lower electronic states. rev-vdW-DF2's also tested for a magnet, and the other methods have spin only where it found one. Free molecules and solids were relaxed in rev-vdW-DF2 too, in cells and meshes of their own, and each method has one cutoff for them and the slab. Atoms count as bonded within 1.22 times the sum of their covalent radii plus 0.1 Å, and hollows of different stacking aren't told apart. Wavenumbers are with the slab held still, so by the reduced mass the stretch of a bond to one of its atoms is too low, by up to about half where that atom is much the lighter.", "search": "The learned potential PET-MAD relaxed 112 starts, which were made by docking it at random sites. It then tried 64 changes to the lowest. Another learned potential relaxed 144 more starts. DFT relaxed 5 of the proposed structures.", "known_errors": ["Against 9 binding energies of H, O and small molecules on Ru, Rh and Ir, derived from measurements, the mean absolute error was 0.33 eV (29% of the mean size) in rev-vdW-DF2, 0.49 (43%) in r²SCAN+rVV10, 0.33 (29%) in optB88-vdW and 0.29 (25%) in RPBE. In rev-vdW-DF2, all of them were too strong. RPBE's error is mostly that of NH₃ and two alkanes, which it binds too weakly or not at all. In rev-vdW-DF2, 7 differences between them of over 0.2 eV (0.61 on average) were 25% off, and 100% had the right sign. So rev-vdW-DF2 missed our pass mark (0.2 eV and 25%, with differences under 50% off and 85% right in sign). Trends between faces are barely tested. No measured case had a halogen, a precursor or a large ligand, or was on Mo or a compound.", "A random 75 early fragments were searched again, about three times as hard and from another seed. In rev-vdW-DF2 that found a state over 0.1 eV lower (3% of a mean formation energy) in 6 of them, by at most 0.8 eV. The larger ones among them had had about 50 to 65 starts on PET-MAD, where later ones have 112."], "adsorption_energy_eV": {"reaction": "CH3CH2CH2CH3(g) → CH3CH2CH2CH3*", "rev-vdW-DF2": -0.44, "r²SCAN+rVV10": -0.55, "optB88-vdW": -0.55, "RPBE": 0.31, "range": "0.86 eV, 186% of their mean size (0.11 eV without RPBE)", "signs": "differ, but only by RPBE's"}, "formation_energy_eV": {"reaction": "4 CH4(g) → CH3CH2CH2CH3* + 3 H2(g)", "rev-vdW-DF2": 1.51, "r²SCAN+rVV10": 1.67, "optB88-vdW": 1.41, "RPBE": 2.69, "range": "1.28 eV, 70% of their mean size (0.26 eV without RPBE)", "signs": "agree"}, "desorption": {"about": "Whole, by detailed balance with an ideal gas, assuming that every collision sticks with no barrier, on 15 sites a nm². It may react sooner. The adsorbate's atoms vibrate harmonically on a rigid slab, with imaginary modes and those under 50 cm⁻¹ raised to that, which understates the entropy of what is loosely bound.", "°C": [200, 300, 400], "rev-vdW-DF2_zero_point_change_on_adsorbing_eV": -0.02, "free_energy_of_adsorption_at_10_Pa_eV": {"rev-vdW-DF2": [0.67, 0.89, 1.12], "r²SCAN+rVV10": [0.56, 0.79, 1.01], "optB88-vdW": [0.56, 0.79, 1.01]}, "log10_rate_constant_per_s": {"rev-vdW-DF2": [11.1, 11.8, 12.3], "r²SCAN+rVV10": [10.0, 10.9, 11.5], "optB88-vdW": [10.0, 10.9, 11.5], "range": [1.1, 0.9, 0.8]}, "unbound_at_this_structure_or_too_weakly_bound_for_a_rate_in": ["RPBE"]}, "in_rev-vdW-DF2": {"bonded": "no bond to the slab", "bonds_to_the_slab_Å": "none, and the nearest contact is 2.44 Å", "own_bonds_Å": {"C1–C5": 1.52, "C5–C8": 1.52, "C8–C11": 1.52}, "bader_charge_e": -0.05, "bader_charges_e": {"C1": 0.02, "C5": 0.05, "C8": 0.05, "C11": 0.02}, "work_function_eV": {"clean": 5.21, "with_it": 4.71}, "moment_of_the_cell_μB": {"clean": 106.89, "with_it": 106.85}, "largest_move_of_a_slab_atom_Å": 0.02, "wavenumbers_cm-1": "41 51 56 75 76 100 150 229 258 268 421 689 768 826 918 948 1002 1049 1132 1143 1225 1259 1272 1333 1353 1355 1400 1412 1424 1427 1440 1440 2770 2796 2858 2871 2925 2933 2962 2965 2999 3000", "poses_and_their_eV_above_it_on_the_structures_mesh": [["no bond to the slab", 0.0], ["no bond to the slab", 0.06]], "structure_Å": "C1 0.00 0.00 3.43; H2 0.52 0.26 4.37; H3 -0.05 -1.10 3.36; H4 0.64 0.36 2.60; C5 -1.38 0.64 3.38; H6 -2.01 0.27 4.21; H7 -1.90 0.32 2.45; C8 -1.34 2.17 3.41; H9 -0.77 2.53 2.52; H10 -0.75 2.50 4.29; C11 -2.72 2.81 3.43; H12 -3.29 2.51 4.32; H13 -3.31 2.49 2.55; H14 -2.67 3.91 3.40"}, "run_times": ["a search for a fragment's poses with the learned potential PET-MAD (78 atoms): 1,215 s on 16 vCPUs (Intel Xeon).", "relaxations with a learned potential, and not DFT (78 atoms): 13 s on one shared H100.", "rev-vdW-DF2 relaxation of a slab, 6 runs (64 to 78 atoms): 82 to 1,193 s each on 16 vCPUs (AMD EPYC, Intel Xeon).", "rev-vdW-DF2 single point on a slab, with a search for lower electronic states, 3 runs (64 to 78 atoms): 125 to 431 s each on 16 vCPUs (AMD EPYC, Intel Xeon).", "r²SCAN+rVV10 single point on a slab, with a search for lower electronic states, 2 runs (64 to 78 atoms): 301 to 414 s each on 16 vCPUs (AMD EPYC).", "optB88-vdW single point on a slab, with a search for lower electronic states, 2 runs (64 to 78 atoms): 136 to 236 s each on 16 vCPUs (AMD EPYC).", "RPBE single point on a slab, with a search for lower electronic states, 2 runs (64 to 78 atoms): 103 to 144 s each on 16 vCPUs (AMD EPYC).", "rev-vdW-DF2 force constants of an adsorbate by finite differences in the DFT code, 3 runs (78 atoms): 513 to 726 s each on 16 vCPUs (AMD EPYC)."]}